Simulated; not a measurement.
{"formula": "MnFeCrO4", "space_group": "P4_122", "property": "magnetic ordering temperature, exchange couplings and magnons", "method": {"name": "r²SCAN linear response, with a classical Monte Carlo", "program": "The DFT code and UppASD 6.0.2"}, "notes": ["The spins are turned slightly, with all the electrons free to relax, and the energy is mapped on E = −Σ J e·e over pairs of unit vectors, so a positive J favours parallel spins.", "The response leaves out the U with which the crystal was relaxed.", "The Curie–Weiss temperature is much rougher than an ordering temperature, and can have the wrong sign where couplings compete.", "A coupling's neighbours are the number of such pairs that an atom of its first site has, on average.", "An element's sites are numbered as they come in the structure.", "The remaining notes are on the crystal's structure and ground state.", "In our tests on oxides, the gap in r²SCAN with a U missed measured ones by 0.5 eV on average, and was about as often too wide as too narrow.", "r²SCAN+U can choose the wrong magnetic order, or give one to a crystal that really has none."], "caution": "Some of these results are doubtful; see the notes after them.", "values": {"curie_temperature_K": null, "mean_field_temperature_K": null, "curie_weiss_temperature_K": -722, "model_keeps_the_order": true, "magnon_bandwidth_meV": 91, "mean_spins_with_what_they_induce_μB": {"Mn": 4.76, "Fe": 4.75, "Cr": 2.99}, "chief_couplings": [{"pair": "Fe–Cr", "distance_Å": 3.0, "neighbours": 4, "spins": "opposed", "J_meV": -10.9}, {"pair": "Cr–Cr", "distance_Å": 3.01, "neighbours": 2, "spins": "parallel", "J_meV": -1.9}, {"pair": "Fe–Fe", "distance_Å": 3.01, "neighbours": 2, "spins": "parallel", "J_meV": 1.6}, {"pair": "Mn–Fe", "distance_Å": 3.51, "neighbours": 2, "spins": "opposed", "J_meV": -27.1}, {"pair": "Mn–Fe", "distance_Å": 3.54, "neighbours": 4, "spins": "opposed", "J_meV": -27.4}, {"pair": "Mn–Cr", "distance_Å": 3.52, "neighbours": 6, "spins": "parallel", "J_meV": -5.5}, {"pair": "Mn–Mn", "distance_Å": 3.66, "neighbours": 2, "spins": "parallel", "J_meV": -2.9}, {"pair": "Mn–Mn", "distance_Å": 3.7, "neighbours": 2, "spins": "parallel", "J_meV": -4.2}]}, "structure": {"cell": {"a": 6.004, "c": 8.502}, "sites": [["Mn", "4c", 0.2521, 0.2521, 0.375], ["Fe", "4a", 0, 0.251, 0], ["Cr", "4b", 0.5, 0.2491, 0], ["O", "8d", 0.0249, 0.2532, 0.7606], ["O", "8d", 0.2538, 0.4741, 0.9847]], "relaxed_in": "r²SCAN+U (U = 1.7 eV on Mn, 2.5 eV on Fe and 1 eV on Cr)", "starting_structure": "a calculated one from the Open Quantum Materials Database"}, "ground_state": {"method": "r²SCAN+U", "program": "dft", "energy_above_hull_meV_per_atom": 0, "magnetic_order": "ferrimagnetic"}, "notes_on_the_results": {"notes": ["In this calculation it is an insulator. The moment on O1 (0.12 μB) counts as induced, and not as a spin. Induced moments are by Hirshfeld's partitioning.", "All of one atom's couplings add up to: Mn +115, Fe +210, Cr +6.87 meV. In such a sum each counts as positive where it favours this order. The model fades them out between 7 and 14 Å, and each sum is of the faded ones, though the chief couplings are given whole. In the model, parallel spins lie 139 meV per spin above this order, with the structure held.", "This order isn't quite stable in the model, but cooling it in UppASD finds nothing that is lower by a thousandth of its energy.", "In a classical Monte Carlo (UppASD) it orders at 418 K, against 614 K in mean field. In a ferrimagnet the Curie–Weiss temperature describes only the susceptibility far above the transition, and says little about the transition itself. But the spins that order there have next to no net moment, which lies on others that would order lower, so that is no Curie temperature.", "The magnons are from linear spin-wave theory without anisotropy, and some spins twist almost freely, at least in one direction, so no stiffness is given for the long waves.", "The response is on a k-mesh of 64 points, with a smearing of 0.05 eV.", "With the same couplings, quantum spins that all had one S would have mean-field and Curie–Weiss temperatures (S + 1)/S times as large as these classical ones. But the model's moments differ in size, and if the real spins do too, no such factor holds.", "For Cr, Mn, Fe and Ni, r²SCAN's couplings are usually too strong (judging by Alaei et al., arXiv:2504.15764). Classical spins order too low, which partly hides that in the temperature."]}, "run_times": {"this_property": ["r²SCAN single point (28 atoms, 64 k-points, spin-polarised, light settings): 34 s on 4 vCPUs (AMD EPYC).", "r²SCAN single point with exchange couplings (28 atoms, 64 k-points, spin-polarised): 5.7 min on 16 vCPUs (Intel Xeon).", "UppASD, classical Heisenberg Monte Carlo temperature scan with the model's ground state and spin waves (12 spins and 2,868 couplings per cell, supercells of some thousands of spins): 5.1 min on 2 vCPUs (AMD EPYC).", "Together these used 1.7 vCPU-hours."]}}